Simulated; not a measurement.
{"formula": "Sc4RuIr", "space_group": "P4/mmm", "property": "electric field gradients and quadrupole couplings", "method": {"name": "r²SCAN", "program": "dft", "known_error": "These runs use the DFT code's usual PAW data, as the ground state did."}, "notes": ["The gradients are for atoms at rest. Vzz is the tensor's principal value of largest size. A coupling is the size of eQVzz/h, for the isotope's tabulated quadrupole moment Q (Stone, IAEA, INDC(NDS)-0833, 2021). A site's number counts its element's sites in the structure's order.", "Spin–orbit coupling is left out, which can move the gradients at and beside Ir. In our tests it moved some heavy elements' by next to nothing, and Bi's in Bi₂Se₃ by over half.", "The gradients are those of the magnetic state, whose order, uneven filling of the orbitals or slight distortion can give a site a gradient or an asymmetry that the structure's symmetry forbids. Where it makes a site's atoms differ, the largest is given. An NQR line leaves out the hyperfine field of that order, which would split it."], "caution": "Some of these results are doubtful; see the notes after them.", "values": {"sites": {"Sc1": {"Vzz_1e21_V_per_m2": -0.07, "asymmetry": 0.0, "isotope": "45Sc", "quadrupole_coupling_size_MHz": 0.385, "highest_NQR_line_MHz": 0.083}, "Sc2": {"Vzz_1e21_V_per_m2": 0.22, "asymmetry": 0.0, "isotope": "45Sc", "quadrupole_coupling_size_MHz": 1.15, "highest_NQR_line_MHz": 0.246}, "Ru": {"Vzz_1e21_V_per_m2": 10.4, "asymmetry": 0.0, "isotope": "101Ru", "quadrupole_coupling_size_MHz": 116, "highest_NQR_line_MHz": 34.9}, "Ir": {"Vzz_1e21_V_per_m2": 5.07, "asymmetry": 0.0, "Vzz_axis": "along c", "isotope": "191Ir", "quadrupole_coupling_size_MHz": 100.0, "highest_NQR_line_MHz": 50.0}}}, "structure": {"cell": {"a": 3.191, "c": 11.944}, "sites": [["Sc", "2g", 0, 0, 0.366], ["Sc", "2h", 0.5, 0.5, 0.1283], ["Ru", "1a", 0, 0, 0], ["Ir", "1d", 0.5, 0.5, 0.5]], "relaxed_in": "r²SCAN", "starting_structure": "a calculated one from the Alexandria database"}, "ground_state": {"method": "r²SCAN", "program": "dft", "energy_above_hull_meV_per_atom": 80, "magnetic_order": "ferromagnetic", "kind_of_order_is_decided_in_this_method": false}, "notes_on_the_results": {"notes": ["At Ir, a coarser mesh of k-points changes the gradient by 8%.", "By Löwdin's projections in the DFT code, Ir's d orbitals hold 8.12 electrons, and dxy + dx²−y² − (dxz + dyz)/2 − dz² is 0.00, with z along the axis of Vzz. These counts move charge from anions to cations, so they compare only between sites with like neighbours, and to about 0.03 electron. A positive imbalance makes Vzz more positive, but uneven p orbitals, which aren't counted, often outweigh it.", "The gradient at Ir is less sure than the known error says.", "At Sc1, Sc2 and Ru, a coarser mesh of k-points may change the gradient by up to a quarter, or by 0.04 × 10²¹ V/m² where it is small.", "The remaining notes are on the crystal's structure and ground state.", "DFT often gives a metal weak moments that the real one lacks, so this one's may not be real."]}, "run_times": {"this_property": ["r²SCAN single point with electric field gradients (6 atoms, 3,240 k-points, spin-polarised): 2.2 min on 4 vCPUs (Intel Xeon).", "r²SCAN single point with electric field gradients on a coarser k-mesh as a check (6 atoms, 1,536 k-points, spin-polarised): 2.4 min on 4 vCPUs (Intel Xeon).", "r²SCAN single point (6 atoms, 726 k-points, spin-polarised): 47 s on 4 vCPUs (AMD EPYC).", "Together these used 22 vCPU-minutes."]}}